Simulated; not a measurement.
{"material": "amorphous SiO₂/largely crystalline HfO₂ with an oxide layer of Nb", "family": "dipole layers between amorphous silica and largely crystalline hafnia", "design": {"dopant": "Nb", "codopant": null, "share": 50}, "added_cations_1e14_per_cm2": {"Nb": 7.26}, "method": "Learned potentials made this structure. NEP89 quenched the two films, and PET-MAD relaxed them, and then, with every mass set to 25 u, melted the middle of the stack at 5000 K, held it at 3200 K for 4.5 ps, cooled it to 1400 K in 9 ps and then to 100 K, and relaxed it. r²SCAN at 500 eV (PAW, Γ point, dipole correction) then relaxed it for up to 12 steps, towards 0.12 eV/Å. Atoms tagged 0 stayed where the potentials put them, and those tagged 2 moved as one body. The undoped stacks' and crystalline oxides' values were calculated beforehand in the DFT code, with the same PAW files. A threshold shift is the vacuum step of a blank, which is the same stack with a layer of HfO₂, less this stack's.", "check_against_measurements": "This method missed its check: for six elements, differences between mean shifts were 0.32 V off, where 0.25 was allowed and predicting no change gives 0.44. That supports a large change's direction, and not its size. The other quantities are unchecked. No measured shift was compared for Nb.", "limits": "There is no silicon channel, gate metal or fixed charge, and the layer was put at the interface by hand. The potentials have no explicit long-range electrostatics. PET-MAD's energies favour large dipoles more than r²SCAN's do, so it probably exaggerates differences between layers. The slab's free faces can set its gap. The melt's height is fixed by an assumed volume for each oxide, which the added thickness mostly repeats.", "note": "This is one small glass. Its step scatters from glass to glass by 0.6 to 1.2 V, depending on the layer, so only the mean of many is a prediction. A state's shares are as the DFT code divides it among the atoms, and another division would give other shares.", "zero_of_the_shifts": "The blank only adds HfO₂ to HfO₂, which should shift nothing, yet its vacuum step lies 0.26 ± 0.05 V from that of the stack with no layer, for an unknown cause. So the zero of these shifts is unsure by about that much, and those from the blank were mostly more negative than the measured ones. This layer's mean shift is negative from the blank and positive from the stack with no layer, so the calculation doesn't show which way it moves a threshold.", "threshold_shift_of_all_cells_V": {"mean": -0.194, "standard_error": 0.054, "cells": 128, "mean_from_the_stack_with_no_layer": 0.071}, "r2SCAN": {"vacuum_step_hafnia_less_silica_eV": -2.207, "slab_gap_eV": 3.366, "highest_filled_state_shares": {"O": 0.96, "Si": 0.02, "Hf": 0.01, "Nb": 0.01}, "lowest_empty_state_shares": {"O": 0.32, "Si": 0.0, "Hf": 0.04, "Nb": 0.64}, "threshold_shift_V": 0.527, "largest_force_left_eV_per_angstrom": 0.165, "dopants": {"Nb": {"effective_coordination_number": 4.66, "oxygen_bond_angstrom": 1.925, "share_of_its_oxygens_on_Si": 0.2, "share_of_its_oxygens_on_Hf": 0.5}}, "Si_O_Si_bridges": 44, "oxygens_on_one_Si": 8, "O_O_bonds": 0}, "structure_from_the_learned_potentials": {"cell_angstrom": [10.5, 10.5, 30.0], "elements": "O O Si O O Si O Si Si O O O Si O O O O O O O O O O Si O O O O O Si Si O Si Si O O O O Si O O O O Si Si O Si Si Si O O Si Si O Si O O O Si O O O Si O Si O O Si O O O Si O O Hf O O O Hf O Hf O O O O O O Hf O O Hf O O O O O Hf O Hf O Hf O Hf O Hf Hf O Hf Hf Hf O Hf O O Hf O O Hf O Hf O Hf O O O O O O O O Hf Hf O Hf O O O O Hf O Hf O O O Nb O O O O Nb Nb O O O O O O Nb O O O O Nb O O Nb O Nb Nb O O O", "tags": "1011100100000111101111000110011001011110001000101000001011010010000110101212212112111221121111211222112222122221212121221122122111121112222112121111111111111111111111111111", "positions_angstrom": [[6.507, 6.566, 10.954], [4.267, 9.809, 8.863], [2.089, 2.784, 10.575], [9.807, 1.328, 13.303], [3.079, 0.03, 13.262], [1.011, 0.326, 6.816], [6.202, 9.382, 6.943], [6.471, 10.273, 11.785], [4.406, 6.244, 7.284], [1.91, 1.123, 5.714], [3.037, 5.492, 7.675], [6.726, 3.792, 5.255], [10.164, 8.204, 6.703], [1.201, 6.808, 10.166], [6.843, 0.324, 13.266], [1.646, 5.895, 12.61], [8.472, 2.874, 11.661], [7.624, 4.59, 7.673], [2.433, 9.805, 10.675], [4.931, 9.726, 11.687], [3.106, 3.208, 11.742], [2.831, 1.56, 9.819], [8.337, 10.475, 7.933], [10.288, 6.881, 9.244], [7.386, 8.302, 8.982], [1.893, 3.928, 9.431], [7.452, 9.011, 11.437], [5.408, 3.419, 7.537], [9.9, 5.67, 8.239], [3.332, 9.546, 12.001], [5.211, 6.138, 11.877], [10.489, 1.35, 7.521], [3.357, 1.663, 6.241], [2.286, 6.789, 11.413], [8.288, 2.269, 6.601], [0.636, 2.467, 11.245], [3.803, 6.273, 11.006], [4.488, 2.286, 13.857], [7.591, 7.702, 10.47], [9.252, 4.658, 5.751], [2.946, 2.609, 7.522], [0.332, 9.541, 6.09], [2.69, 8.102, 12.307], [2.288, 4.052, 7.85], [7.985, 3.82, 6.283], [8.599, 2.178, 9.237], [7.536, 2.42, 10.429], [4.647, 9.438, 7.322], [2.86, 0.032, 9.321], [0.233, 6.815, 6.068], [1.908, 10.267, 8.04], [6.268, 4.406, 8.526], [8.918, 1.454, 7.84], [4.84, 5.424, 5.919], [2.163, 5.691, 14.138], [10.433, 8.205, 8.317], [3.021, 4.318, 14.112], [6.539, 3.638, 9.929], [7.622, 9.087, 7.596], [9.086, 7.041, 10.361], [4.16, 0.255, 6.469], [5.475, 5.844, 8.493], [9.941, 2.61, 12.342], [4.175, 7.852, 7.075], [10.364, 5.351, 6.706], [8.543, 8.26, 6.544], [1.026, 4.237, 6.849], [3.997, 3.611, 13.024], [5.183, 4.589, 12.461], [4.233, 2.712, 5.325], [6.699, 1.058, 10.769], [5.255, 3.833, 5.94], [6.726, 8.268, 15.237], [6.619, 0.77, 24.685], [6.971, 2.685, 20.557], [6.622, 4.27, 24.695], [1.368, 0.768, 24.685], [10.306, 8.042, 16.748], [2.664, 9.511, 24.316], [10.396, 2.9, 15.907], [6.682, 6.03, 20.624], [9.389, 2.518, 22.926], [5.42, 2.505, 19.203], [0.351, 2.082, 18.938], [2.772, 5.706, 18.996], [9.061, 7.77, 24.737], [6.667, 6.017, 22.733], [4.126, 4.186, 19.516], [9.103, 9.312, 14.505], [6.664, 9.52, 22.728], [1.396, 5.956, 20.609], [8.245, 2.18, 18.975], [0.168, 0.803, 21.073], [2.72, 0.692, 20.809], [6.668, 2.527, 22.731], [2.765, 7.855, 20.38], [6.414, 9.455, 17.005], [1.416, 6.014, 22.733], [2.666, 2.514, 24.319], [6.62, 7.771, 24.686], [6.73, 9.489, 20.604], [0.099, 6.363, 18.967], [7.915, 9.517, 24.311], [4.136, 9.513, 22.926], [0.002, 0.768, 23.211], [7.916, 2.516, 24.315], [7.953, 7.587, 20.234], [7.916, 6.017, 24.318], [2.665, 6.012, 24.32], [0.001, 7.767, 23.212], [3.809, 7.764, 24.743], [4.166, 0.819, 19.435], [3.814, 4.262, 24.745], [2.757, 9.806, 18.535], [5.25, 7.764, 23.215], [0.301, 7.766, 21.118], [4.138, 6.015, 22.932], [8.266, 0.832, 14.491], [1.368, 7.764, 24.688], [0.005, 4.268, 23.216], [2.925, 2.48, 18.954], [1.561, 9.436, 20.613], [9.06, 0.765, 24.736], [9.387, 9.518, 22.92], [7.843, 4.448, 20.428], [3.808, 0.759, 24.738], [1.418, 2.524, 22.732], [0.164, 9.523, 19.087], [0.315, 4.251, 21.041], [2.662, 1.887, 16.057], [3.816, 7.443, 18.661], [5.255, 4.267, 23.219], [5.429, 4.25, 21.105], [1.524, 2.548, 20.612], [2.783, 4.179, 20.95], [4.141, 2.517, 22.932], [1.414, 9.515, 22.729], [9.064, 4.265, 24.739], [5.25, 0.765, 23.213], [7.876, 7.904, 17.363], [9.313, 7.995, 18.813], [1.371, 4.267, 24.694], [8.033, 0.804, 21.029], [9.388, 6.017, 22.929], [0.804, 5.857, 17.169], [0.887, 5.612, 15.143], [5.438, 0.637, 21.043], [5.293, 7.073, 13.194], [1.521, 4.206, 17.43], [1.094, 2.282, 17.092], [3.713, 0.838, 14.875], [3.138, 6.8, 14.812], [10.18, 3.936, 13.297], [2.496, 9.745, 15.678], [5.478, 9.71, 18.896], [5.563, 7.864, 21.099], [5.269, 5.969, 19.115], [1.482, 9.345, 17.077], [8.67, 6.228, 14.509], [2.142, 7.443, 17.37], [5.566, 5.452, 15.646], [4.821, 7.968, 16.937], [8.628, 7.852, 15.454], [0.456, 0.451, 16.896], [9.563, 5.283, 16.772], [5.035, 6.994, 15.132], [5.027, 0.151, 15.921], [9.283, 0.82, 19.564], [9.328, 4.367, 14.934], [8.086, 3.047, 14.816], [8.141, 9.825, 19.004], [7.698, 0.265, 16.318]]}, "structure_after_r2SCAN": {"cell_angstrom": [10.5, 10.5, 30.0], "elements": "O O Si O O Si O Si Si O O O Si O O O O O O O O O O Si O O O O O Si Si O Si Si O O O O Si O O O O Si Si O Si Si Si O O Si Si O Si O O O Si O O O Si O Si O O Si O O O Si O O Hf O O O Hf O Hf O O O O O O Hf O O Hf O O O O O Hf O Hf O Hf O Hf O Hf Hf O Hf Hf Hf O Hf O O Hf O O Hf O Hf O Hf O O O O O O O O Hf Hf O Hf O O O O Hf O Hf O O O Nb O O O O Nb Nb O O O O O O Nb O O O O Nb O O Nb O Nb Nb O O O", "tags": "1011100100000111101111000110011001011110001000101000001011010010000110101212212112111221121111211222112222122221212121221122122111121112222112121111111111111111111111111111", "positions_angstrom": [[6.523, 6.529, 10.936], [4.267, 9.809, 8.863], [2.055, 2.752, 10.546], [9.799, 1.291, 13.26], [2.948, 0.052, 13.132], [1.011, 0.326, 6.816], [6.202, 9.382, 6.943], [6.403, 10.262, 11.719], [4.406, 6.244, 7.284], [1.91, 1.123, 5.714], [3.037, 5.492, 7.675], [6.726, 3.792, 5.255], [10.164, 8.204, 6.703], [1.212, 6.793, 10.114], [6.761, 0.363, 13.182], [1.672, 5.821, 12.501], [8.406, 2.787, 11.65], [7.624, 4.59, 7.673], [2.36, 9.754, 10.61], [4.861, 9.722, 11.645], [3.046, 3.19, 11.726], [2.845, 1.539, 9.824], [8.337, 10.475, 7.933], [10.288, 6.881, 9.244], [7.386, 8.302, 8.982], [1.878, 3.914, 9.422], [7.387, 8.992, 11.426], [5.408, 3.419, 7.537], [9.9, 5.67, 8.239], [3.264, 9.52, 11.929], [5.199, 6.107, 11.82], [10.489, 1.35, 7.521], [3.357, 1.663, 6.241], [2.302, 6.758, 11.339], [8.288, 2.269, 6.601], [0.592, 2.401, 11.167], [3.815, 6.258, 10.92], [4.464, 2.252, 13.788], [7.586, 7.69, 10.461], [9.252, 4.658, 5.751], [2.946, 2.609, 7.522], [0.332, 9.541, 6.09], [2.674, 8.064, 12.257], [2.288, 4.052, 7.85], [7.985, 3.82, 6.283], [8.599, 2.178, 9.237], [7.492, 2.381, 10.392], [4.647, 9.438, 7.322], [2.857, 0.02, 9.307], [0.233, 6.815, 6.068], [1.908, 10.267, 8.04], [6.268, 4.406, 8.526], [8.918, 1.454, 7.84], [4.84, 5.424, 5.919], [2.127, 5.633, 14.038], [10.433, 8.205, 8.317], [2.999, 4.274, 14.084], [6.519, 3.622, 9.921], [7.622, 9.087, 7.596], [9.092, 7.052, 10.366], [4.16, 0.255, 6.469], [5.475, 5.844, 8.493], [9.906, 2.559, 12.272], [4.175, 7.852, 7.075], [10.364, 5.351, 6.706], [8.543, 8.26, 6.544], [1.026, 4.237, 6.849], [3.971, 3.587, 12.976], [5.152, 4.556, 12.401], [4.233, 2.712, 5.325], [6.638, 1.017, 10.673], [5.255, 3.833, 5.94], [6.544, 8.302, 15.096], [5.834, 0.744, 24.335], [6.254, 2.611, 20.217], [5.837, 4.243, 24.345], [0.582, 0.742, 24.336], [10.223, 7.971, 16.219], [1.878, 9.484, 23.967], [10.414, 2.932, 15.624], [6.023, 5.931, 20.289], [8.604, 2.492, 22.576], [4.746, 2.464, 18.844], [-0.284, 2.079, 18.549], [2.244, 5.825, 18.797], [8.275, 7.744, 24.388], [5.882, 5.99, 22.384], [3.437, 4.14, 19.092], [8.918, 9.297, 14.213], [5.879, 9.493, 22.378], [0.815, 5.927, 20.309], [7.56, 2.161, 18.611], [-0.6, 0.813, 20.707], [2.016, 0.68, 20.526], [5.883, 2.5, 22.382], [2.046, 7.797, 20.232], [6.282, 9.414, 16.867], [0.63, 5.988, 22.384], [1.881, 2.487, 23.97], [5.834, 7.745, 24.337], [6.11, 9.485, 20.283], [-0.298, 6.355, 18.623], [7.13, 9.49, 23.962], [3.35, 9.486, 22.576], [-0.784, 0.741, 22.862], [7.131, 2.49, 23.966], [7.256, 7.552, 20.023], [7.131, 5.99, 23.969], [1.879, 5.985, 23.971], [-0.784, 7.74, 22.863], [3.024, 7.738, 24.394], [3.532, 0.762, 19.146], [3.029, 4.236, 24.396], [2.308, 9.677, 18.384], [4.465, 7.738, 22.866], [-0.507, 7.768, 20.742], [3.353, 5.988, 22.583], [8.21, 0.82, 14.384], [0.582, 7.737, 24.339], [-0.781, 4.241, 22.866], [2.241, 2.355, 18.665], [0.947, 9.432, 20.28], [8.275, 0.738, 24.387], [8.602, 9.492, 22.57], [7.166, 4.365, 20.157], [3.023, 0.732, 24.389], [0.633, 2.497, 22.382], [-0.39, 9.503, 18.717], [-0.39, 4.231, 20.715], [2.589, 1.777, 15.98], [3.472, 7.524, 18.588], [4.47, 4.24, 22.87], [4.688, 4.213, 20.752], [0.784, 2.523, 20.282], [2.073, 4.124, 20.538], [3.355, 2.49, 22.582], [0.629, 9.488, 22.38], [8.278, 4.239, 24.39], [4.464, 0.738, 22.864], [7.791, 7.811, 17.116], [8.855, 7.891, 18.823], [0.586, 4.24, 24.344], [7.321, 0.781, 20.632], [8.603, 5.99, 22.58], [0.734, 5.824, 16.956], [0.792, 5.58, 14.973], [4.736, 0.633, 20.759], [5.215, 7.042, 13.132], [1.61, 4.193, 17.152], [0.936, 2.244, 16.888], [3.629, 0.807, 14.738], [3.043, 6.758, 14.748], [10.142, 3.928, 13.15], [2.364, 9.667, 15.467], [5.009, 9.836, 18.598], [4.755, 7.842, 20.582], [4.713, 5.83, 18.749], [1.165, 9.254, 16.699], [8.531, 6.204, 14.284], [1.943, 7.446, 17.141], [5.529, 5.439, 15.527], [4.679, 7.9, 16.916], [8.481, 7.846, 15.188], [0.311, 0.444, 16.579], [9.493, 5.15, 16.564], [4.94, 6.973, 15.068], [4.95, 0.055, 15.711], [8.644, 0.83, 19.128], [9.218, 4.379, 14.747], [8.021, 3.01, 14.708], [7.565, 9.703, 18.749], [7.676, 0.196, 16.234]]}, "run_times": ["melt and quench of 2 cells with the learned potential PET-MAD, 64 runs (172 atoms): 2,460 to 5,323 s each on 4 vCPUs (AMD EPYC, Intel Xeon).", "r²SCAN relaxation, 128 runs (172 atoms): 103 to 619 s each on 16 vCPUs (AMD EPYC, Intel Xeon).", "HSE06 single point, 4 runs (172 atoms): 422 to 573 s each on 16 vCPUs (AMD EPYC)."]}